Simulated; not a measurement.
{"formula": "Gd3Mg3HgGa2", "space_group": "P-62m", "property": "electric field gradients and quadrupole couplings", "method": {"name": "r²SCAN", "program": "dft", "known_error": "These runs use the DFT code's usual PAW data, as the ground state did."}, "notes": ["The gradients are for atoms at rest. Vzz is the tensor's principal value of largest size. A coupling is the size of eQVzz/h, for the isotope's tabulated quadrupole moment Q (Stone, IAEA, INDC(NDS)-0833, 2021).", "Spin–orbit coupling is left out, which can move the gradients at and beside Gd and Hg. In our tests it moved some heavy elements' by next to nothing, and Bi's in Bi₂Se₃ by over half.", "The gradient at Gd is less sure than the known error says: in our tests on three metals, Gd's was 0.4 to 1.6 times the measured one.", "We haven't compared a gradient at Hg with measurement, so the known error doesn't cover it.", "The remaining notes are on the crystal's structure and ground state.", "r²SCAN can choose the wrong magnetic order in a metal."], "caution": "Some of these results are doubtful; see the notes after them.", "values": {"sites": {"Gd": {"Vzz_1e21_V_per_m2": -11.0, "asymmetry": 0.9, "isotope": "155Gd", "quadrupole_coupling_size_MHz": 339, "highest_NQR_line_MHz": 191}, "Mg": {"Vzz_1e21_V_per_m2": 0.04, "asymmetry": 0.27, "isotope": "25Mg", "quadrupole_coupling_size_MHz": 0.214, "highest_NQR_line_MHz": 0.063}, "Hg": {"Vzz_1e21_V_per_m2": -2.95, "asymmetry": 0.65, "Vzz_axis": "along c", "isotope": "201Hg", "quadrupole_coupling_size_MHz": 27.6, "highest_NQR_line_MHz": 14.7}, "Ga": {"Vzz_1e21_V_per_m2": -3.91, "asymmetry": 0.08, "isotope": "69Ga", "quadrupole_coupling_size_MHz": 16.2, "highest_NQR_line_MHz": 8.1}}}, "structure": {"cell": {"a": 7.384, "c": 4.474}, "sites": [["Gd", "3f", 0.4256, 0, 0], ["Mg", "3g", 0.7531, 0, 0.5], ["Hg", "1a", 0, 0, 0], ["Ga", "2d", "1/3", "2/3", 0.5]], "relaxed_in": "r²SCAN", "starting_structure": "a calculated one from the Open Quantum Materials Database"}, "ground_state": {"method": "r²SCAN", "program": "dft", "energy_above_hull_meV_per_atom": 0, "magnetic_order": "antiferromagnetic"}, "notes_on_the_results": {"notes": ["At Gd, Mg and Ga, a coarser mesh of k-points may change the gradient by up to a quarter, or by 0.04 × 10²¹ V/m² where it is small.", "The gradients are those of the magnetic state, whose order, uneven filling of the orbitals or slight distortion can give a site a gradient or an asymmetry that the structure's symmetry forbids. Where it makes a site's atoms differ, the largest is given. Vzz runs from −11.0 to −10.6 at Gd and from −0.04 to +0.04 at Mg. An NQR line leaves out the hyperfine field of that order, which would split it.", "Where the asymmetry is near 1, Vzz's sign and axis say little.", "The remaining notes are on the crystal's structure and ground state.", "In its magnetic order, a distortion shifts atoms by up to 0.01 Å, which is averaged out in the structure that is given."]}, "run_times": {"this_property": ["r²SCAN single point with electric field gradients (18 atoms, 448 k-points, spin-polarised): 5.4 min on 16 vCPUs (Intel Xeon).", "r²SCAN single point with electric field gradients on a coarser k-mesh as a check (18 atoms, 210 k-points, spin-polarised): 57 s on 16 vCPUs (Intel Xeon).", "Together these used 1.7 vCPU-hours."]}}